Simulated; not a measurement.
{"formula": "Ba2TbNbO6", "space_group": "I4/m", "property": "orbital make-up of the electronic states", "method": {"name": "r²SCAN, with Löwdin's projections of the states", "program": "our DFT code", "known_error": "In our tests on 61 crystals, our DFT code and VASP agreed within 0.05 eV on a centre and 1 point on a share nine times in ten, but another choice of orbitals often changes a share by 10 to 60% of itself, and typically moves a centre by 0.1 eV, or by 0.3 for an early metal's d and 0.7 for a metal's p."}, "notes": ["Our DFT code projects the states on free atoms' orbitals, made orthogonal by Löwdin's method, and our own script averages over energy, so counts and shares are approximate.", "A shell's centre is the mean energy of the middle 80% of its filled states, over all its element's atoms, and its marks are the means around their 10% and 90% points. Its count includes its share of the bonds, so a formally empty shell has one too.", "What a shell has below the lowest energy that is counted, as in the 2s bands of N, O and F, is left out, so its count can be short.", "Energies are from the valence-band top, and states are counted down to −12 eV, or −17 for Ba 5p. A shell may have gaps between its marks, so its centre is a mean and needn't be a level. Weight in a distant band can pull a mark far out, and the centre too.", "The shares of the highest filled and the lowest empty state are means over any states that are degenerate with them. Those within 0.3 eV can differ, since a flatter band nearby can outweigh that state.", "The rest of the states lies in shells that aren't named, such as most elements' outer s, or in no orbital, as between the atoms. Most metals' empty p shells aren't projected on, so their neighbours' counts and shares take in part of that weight.", "The empty d shell of Ba is projected on for the shares, and not for the counts.", "The d shells of Ba and Tb are wide enough to take in part of the neighbours' states, so their weight in the filled states can be too high.", "These states are calculated without spin–orbit coupling, which would split Ba 5p.", "The remaining notes are on the crystal's structure and ground state.", "Tb is calculated as trivalent, with its 4f electrons held in the core, so their moment and levels are left out. Its PAW file is pslibrary's, regenerated with an added f projector that was set by agreement with VASP.", "Tb's filled 4f level can really lie above the anions' bands, and narrow the gap greatly.", "The gap in r²SCAN is usually too narrow, unless a real 4f level lies inside it."], "values": {"filled_shells": {"Ba 5p": {"electrons_per_atom": 5.9, "centre_eV": -10.61, "lower_mark_eV": -10.8, "upper_mark_eV": -9.9}, "Tb 5d": {"electrons_per_atom": 1.4, "centre_eV": -2.28, "lower_mark_eV": -5.6, "upper_mark_eV": -0.9}, "Nb 4d": {"electrons_per_atom": 2.6, "centre_eV": -3.09, "lower_mark_eV": -3.8, "upper_mark_eV": -2.5}, "O 2p": {"electrons_per_atom": 5.1, "centre_eV": -1.56, "lower_mark_eV": -3.3, "upper_mark_eV": -0.3}}, "shares_within_0.3_eV_of_the_valence_band_top_percent": {"O 2p": 95, "Ba 5d": 2, "the rest": 2}, "shares_within_0.3_eV_of_the_conduction_band_bottom_percent": {"Nb 4d": 61, "Tb 5d": 21, "O 2p": 9, "Ba 5d": 7, "the rest": 2}, "shares_of_the_highest_filled_state_percent": {"O 2p": 96, "Ba 5d": 2, "the rest": 2}, "shares_of_the_lowest_empty_state_percent": {"Nb 4d": 66, "Tb 5d": 22, "Ba 5d": 7, "O 2p": 4, "the rest": 2}}, "structure": {"cell": {"a": 5.975, "c": 8.518}, "sites": [["Ba", "4d", 0, 0.5, 0.25], ["Tb", "2a", 0, 0, 0], ["Nb", "2b", 0, 0, 0.5], ["O", "4e", 0, 0, 0.2651], ["O", "8h", 0.2343, 0.2967, 0]], "relaxed_in": "r²SCAN", "starting_structure": "a measured one from the Crystallography Open Database"}, "ground_state": {"method": "r²SCAN", "program": "our DFT code", "energy_above_hull_meV_per_atom": 0, "magnetic_order_without_4f_moments": "none"}, "notes_on_the_results": {"notes": ["The highest energy at which Ba 5p holds most of the states is −10.37 eV, and the next band begins 6.40 eV above that."]}, "run_times": {"this_property": ["Our DFT code, r²SCAN single point with density of states, 2 runs (10 atoms, 6×6×6 k-mesh, 13×13×13 k-mesh for the density of states): 15 to 17 s each on 16 vCPUs (AMD EPYC).", "Of these, the runs added for the analysis of the shells (methods run: r²SCAN) used 4.5 vCPU-minutes.", "Of these, the runs added for the analysis of the band edges (methods run: r²SCAN) used 4.0 vCPU-minutes.", "A calculation may also rest on runs that weren't added for it."]}}